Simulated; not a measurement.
{"formula": "PdSe2S4Cl2", "space_group": "P-1", "property": "band gap", "method": {"name": "HSE06, without phonons or spin–orbit coupling, but for the values that name the coupling", "program": "dft", "known_error": "We have no test on such crystals, and in our tests on nine compounds of Pd, Pt or Ir without moments, none an oxide, fluoride or chloride, HSE06 missed the measured gap by 0.3 eV on average, either way."}, "notes": ["Coordinates of k are in the reciprocal axes of the conventional cell."], "values": {"band_gap_eV": 2.3, "gap_type": "direct", "valence_top_at": "zone-boundary point k = (0.5, 0.5, 0.5)", "conduction_bottom_at": "zone-boundary point k = (0.5, 0.5, 0.5)", "least_direct_gap_eV": 2.3, "band_gap_with_spin_orbit_eV": 2.3}, "structure": {"cell": {"a": 4.241, "b": 7.354, "c": 7.754, "alpha": 65.55, "beta": 81.02, "gamma": 86.11}, "sites": [["Pd", "1a", 0, 0, 0], ["Se", "2i", 0.2001, 0.7398, 0.2716], ["S", "2i", 0.0275, 0.5223, 0.7461], ["S", "2i", 0.1296, 0.2435, 0.4759], ["Cl", "2i", 0.3689, 0.8722, 0.8258]], "relaxed_in": "r²SCAN+rVV10", "starting_structure": "a calculated one from the Open Quantum Materials Database"}, "ground_state": {"method": "r²SCAN+rVV10", "program": "dft", "energy_above_hull_meV_per_atom": 34, "band_gap_eV": 1.46, "magnetic_order": "none"}, "notes_on_the_results": {"notes": ["Spin–orbit coupling doesn't change the gap in r²SCAN on this structure, and so is taken not to change HSE06's."]}, "run_times": {"this_property": ["HSE06 single point with band energies (9 atoms, 72 k-points, bands at 5 k-points): 35 s on 16 vCPUs (Intel Xeon).", "r²SCAN single point (9 atoms, 48 k-points): 14 s on 4 vCPUs (Intel Xeon).", "r²SCAN single point (9 atoms, 200 k-points): 9 s on 16 vCPUs (Intel Xeon).", "r²SCAN single point with band energies (9 atoms, 48 k-points, bands at 176 k-points): 9 s on 16 vCPUs (Intel Xeon).", "r²SCAN single point with band energies, 2 runs (9 atoms, 48 k-points): 13 s (bands at 15 k-points) and 16 s (bands at 22 k-points) on 4 vCPUs (Intel Xeon).", "r²SCAN+SOC single point with band energies (9 atoms, 48 k-points, with a search for the band edges over many further k-points): 12 s on 16 vCPUs (Intel Xeon).", "Together these used 20 vCPU-minutes.", "Of these, the runs added for a study of the band edges with spin–orbit coupling (methods run: r²SCAN, r²SCAN+SOC) used 11 vCPU-minutes.", "A calculation may also rest on runs that weren't added for it."]}}